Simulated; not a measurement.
{"formula": "K2SrCdBiSb", "space_group": "Pmc2_1", "property": "Bader charges", "method": {"name": "r²SCAN+rVV10, with Bader's analysis of the density", "program": "our DFT code", "known_error": "In our tests on over 100 crystals, our DFT code's and VASP's mean charges of an element differed by 0.01 e in the median, and by about 0.3 e at most, in perchlorates, where our DFT code's match a calculation with all the electrons."}, "notes": ["A Bader charge is not an oxidation state: in a salt it's usually smaller, and in an alloy it also counts how the atoms share the space.", "Our own script averages the atoms' charges, and gives any maximum of the density on a bond between two like atoms of a non-metal or metalloid to those atoms.", "The values leave out spin–orbit coupling.", "The remaining notes are on the crystal's structure and ground state.", "The ground state's two gaps alone don't show whether spin–orbit coupling has inverted the bands.", "Without spin–orbit coupling, the gap in r²SCAN+rVV10 of a compound of Pb, Bi or Po can be far wider than the real one, as it is in PbTe and Bi₂Te₃.", "With spin–orbit coupling a gap in r²SCAN+rVV10 is usually too narrow, unless the bands are inverted, so it needn't be nearer the real one than the gap without."], "values": {"mean_charges_e": {"K": 0.72, "Sr": 1.4, "Cd": 0.09, "Bi": -1.37, "Sb": -1.55}, "mean_basin_volumes_Å3": {"K": 23.8, "Sr": 21.8, "Cd": 27.8, "Bi": 56.1, "Sb": 50.5}}, "structure": {"cell": {"a": 4.99, "b": 9.947, "c": 8.213}, "sites": [["K", "2a", 0, 0.1663, 0], ["K", "2b", 0.5, 0.0769, 0.3084], ["Sr", "2a", 0, 0.4554, 0.3415], ["Cd", "2b", 0.5, 0.327, 0.6892], ["Bi", "2a", 0, 0.1812, 0.5865], ["Sb", "2b", 0.5, 0.3918, 0.0564]], "relaxed_in": "r²SCAN+rVV10", "starting_structure": "a calculated one from the Open Quantum Materials Database"}, "ground_state": {"method": "r²SCAN+rVV10", "program": "our DFT code", "energy_above_hull_meV_per_atom": 0, "magnetic_order": "none"}, "run_times": {"this_property": ["Our DFT code, r²SCAN+rVV10 single point with Bader charges (12 atoms, 108 k-points): 82 s on 4 vCPUs (Intel Xeon)."]}}